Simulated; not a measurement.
{"formula": "ZrCo6Ga5", "space_group": "Cmmm", "property": "orbital make-up of the electronic states", "method": {"name": "r²SCAN, with Löwdin's projections of the states", "program": "our DFT code", "known_error": "In our tests on 61 crystals, our DFT code and VASP agreed within 0.05 eV on a centre and 1 point on a share nine times in ten, but another choice of orbitals often changes a share by 10 to 60% of itself, and typically moves a centre by 0.1 eV, or by 0.3 for an early metal's d and 0.7 for a metal's p."}, "notes": ["Our DFT code projects the states on free atoms' orbitals, made orthogonal by Löwdin's method, and our own script averages over energy, so counts and shares are approximate.", "A shell's centre is the mean energy of the middle 80% of its filled states, over all its element's atoms, and its marks are the means around their 10% and 90% points. Its count includes its share of the bonds, so a formally empty shell has one too.", "Energies are from the Fermi level, and states are counted down to −12 eV, or −17 for Zr 4d, Ga 4s and Ga 4p. A shell may have gaps between its marks, so its centre is a mean and needn't be a level. Weight in a distant band can pull a mark far out, and the centre too.", "Densities of states are of both spins, and are converged to about 5%, except beside narrow peaks and in dips. Those at the Fermi level are averaged over about 0.1 eV, so beside a steep edge they take in its tail.", "The rest of the states lies in shells that aren't named, such as most elements' outer s, or in no orbital, as between the atoms. Most metals' empty p shells aren't projected on, so their neighbours' counts and shares take in part of that weight.", "The remaining notes are on the crystal's structure and ground state.", "r²SCAN puts the magnetic metals Cr, Fe and Co too low in energy beside many of their compounds, so one that has been made can seem unstable, most of all where that element is among its competing phases.", "r²SCAN can give a metal moments that are too large, or that the real one lacks, and can choose the wrong order."], "structure": {"cell": {"a": 4.163, "b": 12.505, "c": 5.737}, "sites": [["Zr", "2a", 0, 0, 0], ["Co", "4l", 0, 0.5, 0.2665], ["Co", "8n", 0, 0.1711, 0.2571], ["Ga", "2d", 0, 0, 0.5], ["Ga", "4i", 0, 0.334, 0], ["Ga", "4j", 0, 0.3344, 0.5]], "relaxed_in": "r²SCAN", "starting_structure": "a calculated one from the Alexandria database"}, "values": {"filled_shells": {"Zr 4d": {"electrons_per_atom": 3.3, "centre_eV": -3.07, "lower_mark_eV": -6.3, "upper_mark_eV": -1.3}, "Co 3d": {"electrons_per_atom": 8.0, "centre_eV": -2.01, "lower_mark_eV": -3.8, "upper_mark_eV": -0.8}, "Ga 4s": {"electrons_per_atom": 1.1, "centre_eV": -7.63, "lower_mark_eV": -10.4, "upper_mark_eV": -3.9}, "Ga 4p": {"electrons_per_atom": 2.4, "centre_eV": -4.27, "lower_mark_eV": -8.6, "upper_mark_eV": -1.5}}, "states_at_the_fermi_level_per_eV_per_atom": 0.29, "mean_states_per_eV_per_atom_in_ranges_from_the_fermi_level": {"−1.5 to 0 eV": 1.07, "−0.3 to 0 eV": 0.29, "0 to 0.3 eV": 0.31, "0 to 1.5 eV": 0.5}, "shares_at_the_fermi_level_percent": {"Co 3d": 65, "Ga 4p": 18, "Zr 4d": 6, "Ga 4s": 3, "the rest": 8}, "states_at_the_fermi_level_per_eV_per_atom_of_its_element": {"Zr 4d": 0.21, "Co 3d": 0.38, "Ga 4s": 0.018, "Ga 4p": 0.13}}, "ground_state": {"method": "r²SCAN", "program": "our DFT code", "energy_above_hull_meV_per_atom": 37, "magnetic_order": "antiferromagnetic"}, "notes_on_the_results": {"notes": ["Within 1.5 eV of the Fermi level the density of states, per eV and atom and averaged over about 0.1 eV, is highest (2.03) at −1.25 eV. It stays above half of that from −2.98 to −0.68 eV, which reaches beyond those 1.5 eV. Within 1.5 eV of the Fermi level it is lowest (0.28) at −0.15 eV."]}, "run_times": {"this_property": ["Our DFT code, r²SCAN single point with density of states (12 atoms, 486 k-points, 3,468-point k-mesh for the density of states, spin-polarised): 4.8 min on 16 vCPUs (AMD EPYC)."]}}